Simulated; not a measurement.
{"formula": "BaBi2O4", "space_group": "C2/m", "property": "point defect", "of": {"defect": "interstitial Ba"}, "method": {"name": "r²SCAN+rVV10 supercell at one k-point, searched from several starting structures in PBEsol, relaxed in VASP, given its energies by single points in our DFT code, corrected for its size, and set against HSE06's band edges", "program": "VASP 6.6.1 for the supercells' structures, with our DFT code for their energies, our DFT code for the band edges and the permittivity, and pydefect 0.10.1 for the correction", "known_error": "This sort of defect wasn't checked systematically, but donors' levels deeper than 0.1 eV were 0.4 eV from measured ones on average, and anion vacancies' 0.6 eV; formation energies were 0.5 eV off for Schottky and Frenkel pairs, nearly all in halides, and a like calculation of neutral oxygen vacancies was 0.8 eV off. All those tests but the oxygen vacancies' had VASP's energies for the supercells, and not our DFT code's. The cells weren't relaxed again in our DFT code, which would usually change the energies only slightly."}, "notes": ["Charges from +2 to 0 were calculated, in a supercell of 56 atoms whose images lie 10.7 Å apart. There, at one mean-value k-point, away from Γ, VASP relaxed seven defect structures with PBEsol, and then, with r²SCAN+rVV10, the best at each charge that the defect held. A relaxation stops, often at its first step in the second functional, once it is predicted to gain under 4 meV more in the first or 8 meV in the second, and that gain is counted. One that runs out of steps may have up to 50 meV left. The size correction (after Kumagai and Oba) uses a static permittivity of 9 to 38 by axis.", "Only its likeliest places were calculated, so a lower one may have been missed. Only the nearest neighbours are listed, so longer bonds may be left out. In such a compound of Bi, HSE06's gap may be too wide as well as too narrow, and the levels' depths err with it. The edges' error also passes into the formation energies of charged states, and of those with a shallow or localised carrier.", "The remaining notes are on the crystal's structure and ground state.", "Without spin–orbit coupling, a wide gap in r²SCAN+rVV10 of an oxide of Bi is typically within about 10% of the measured edge of absorption.", "With spin–orbit coupling a gap in r²SCAN+rVV10 is usually too narrow, so it needn't be nearer the real one than the gap without."], "caution": "Some of these results are doubtful; see the notes after them.", "values": {"host_band_gap_eV": 3.72, "stable_charges": [2, 1, 0], "further_charges_may_be_stable": true, "transition_levels": [{"charges": "+2/+1", "above_valence_band_eV": 3.62, "below_conduction_band_eV": 0.1, "kind": "shallow donor"}, {"charges": "+1/0", "above_valence_band_eV": 3.69, "below_conduction_band_eV": 0.02, "kind": "shallow donor"}], "formation_energy_with_fermi_level_at_valence_band_top_eV": {"+2": -0.4, "+1": 3.22, "0": 6.91}, "formation_energy_with_fermi_level_in_mid_gap_eV": 3.32, "growth_for_these_energies": {"favours_the_defect": "most", "chemical_potentials_from_elements_at_0_K_eV": {"Ba": -3.97}, "in_equilibrium_with": ["elemental Bi", "solid Ba₂Bi₂O₅ from the Materials Project"]}, "opposite_growth": {"chemical_potentials_from_elements_at_0_K_eV": {"Ba": -5.28}, "in_equilibrium_with": ["solid Bi₂O₃ from the Materials Project", "solid BaBiO₃ from the Materials Project"], "adds_to_formation_energy_eV": 1.31}}, "structure": {"cell": {"a": 19.614, "b": 4.425, "c": 6.076, "beta": 91.65}, "sites": [["Ba", "4i", 0.232, 0, 0.2672], ["Bi", "4i", 0.0993, 0, 0.8142], ["Bi", "4i", 0.4296, 0, 0.736], ["O", "4i", 0.0843, 0, 0.165], ["O", "4i", 0.2022, 0, 0.8403], ["O", "4i", 0.3367, 0, 0.5785], ["O", "4i", 0.4033, 0, 0.0739]], "relaxed_in": "r²SCAN+rVV10", "starting_structure": "a calculated one, made by putting other elements into a structure from the Materials Project or the Crystallography Open Database and relaxing it with the learned potential PET-OMat"}, "ground_state": {"method": "r²SCAN+rVV10", "program": "our DFT code", "energy_above_hull_meV_per_atom": 0, "magnetic_order": "none"}, "notes_on_the_results": {"notes": ["Aligned by the mean electrostatic potential, HSE06's valence-band top lies 0.52 eV below r²SCAN+rVV10's, and its conduction-band bottom 0.19 eV above r²SCAN+rVV10's, whose gap is 3.02 eV with the supercell's settings. These values leave out spin–orbit coupling, which narrows the ground state's gap by 0.16 eV. Unless it is said below, a deep level stays put while those edges move, so its depth changes by that edge's shift.", "The formation energies and levels are from single points in our DFT code with r²SCAN+rVV10, at the same k-point, on the structures that VASP relaxed: the perfect cell's and the defect's at charges of +2, +1 and 0. The elements' energies are our DFT code's too, as the chemical potentials are. The structures, the spins, the orbitals that decide which states count and the band masses are VASP's. So are r²SCAN's own gap and band edges above.", "The level (+2/+1) is shallow: no deeper state of its electron was found by a search that began in PBEsol, and a hydrogen-like model with a calculated band mass of 0.47 free-electron masses binds it by roughly 0.1 eV. The level (+1/0) is shallow: no deeper state of its electron was found by a search that began in PBEsol, and a hydrogen-like model with a calculated band mass of 0.47 free-electron masses binds it by roughly 0.025 eV.", "At a charge of +2, it has 6 O at 2.50 to 2.75 Å, and one Ba atom has moved 1.2 Å away from it.", "At a charge of 0 it or the atoms near it can rearrange, but the best such structure that was found misses being stable by 0.28 eV where it comes nearest: it has 2 O at 2.61 Å and 6 Bi at 3.03 to 3.18 Å, and 2 O atoms have moved 0.7 Å away from it.", "From its element at 0 K, whatever else that would form, it costs 3.97 eV less.", "No run was made at a negative charge, since the search stops where PBEsol shows no level of the defect's own for more electrons, so such a state isn't ruled out.", "O₂ is taken as no richer than at 1000 K and 1 bar, and all else is at 0 K. With the Fermi level less than 0.20 eV above the valence-band top its energy is below zero, so it would form until it had pushed the Fermi level back.", "The remaining notes are on the crystal's structure and ground state.", "The crystal's relaxation moved far from the starting structure."]}, "run_times": {"this_property": ["Our DFT code, r²SCAN single point (14 atoms, 36 k-points): 8 s on 4 vCPUs (AMD EPYC 9R45).", "Our DFT code, r²SCAN single point (14 atoms, 144 k-points): 12 s on 16 vCPUs (AMD EPYC).", "Our DFT code, r²SCAN single point with band energies, 4 runs (14 atoms): from 13 s (100 k-points, bands at 4 k-points) to 29 s (36 k-points, bands at 90 k-points) on 4 vCPUs (Intel Xeon), summing to 86 s.", "Our DFT code, HSE06 single point with band energies (14 atoms, 25 k-points, bands at 6 k-points): 93 s on 16 vCPUs (AMD EPYC).", "Our DFT code, r²SCAN DFPT Γ-point phonons, permittivity and Born charges with their ground state (14 atoms, 36 k-points, further k-points of its own for the field's response): 1.7 min on 4 vCPUs (Intel Xeon 6975P-C).", "pydefect, finite-size charge corrections, 7 runs: 2 to 3 s each on 4 vCPUs (AMD EPYC), summing to 16 s.", "Our DFT code, r²SCAN+rVV10 single point, 4 runs (1 k-point): from 27 s (56 atoms) to 94 s (57 atoms, spin-polarised, charged cell) on 4 vCPUs (Intel Xeon), summing to 3.7 min.", "Our DFT code, r²SCAN+rVV10 single point with band energies (14 atoms, 100 k-points, bands at 4 k-points): 35 s on 4 vCPUs (Intel Xeon).", "Its runs, timed or not, include those on the perfect crystal, and any on an element, but not those behind its hull of competing phases."]}}